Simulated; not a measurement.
{"formula": "Mg4GeSi", "space_group": "R-3m", "property": "electric field gradients and quadrupole couplings", "method": {"name": "r²SCAN", "program": "dft", "known_error": "In our tests on 74 crystals, 83 quadrupole couplings of various elements lay typically 10% from the measured ones, and within 25% four times in five, though small ones can be far off."}, "notes": ["The gradients are for atoms at rest. Vzz is the tensor's principal value of largest size. A coupling is the size of eQVzz/h, for the isotope's tabulated quadrupole moment Q (Stone, IAEA, INDC(NDS)-0833, 2021). A site's number counts its element's sites in the structure's order."], "caution": "The crystal's structure or ground state is in some doubt; see the notes after the results.", "values": {"sites": {"Mg1": {"Vzz_1e21_V_per_m2": 0.059, "asymmetry": 0.0, "Vzz_axis": "along c (towards a neighbouring Ge)", "isotope": "25Mg", "quadrupole_coupling_size_MHz": 0.283, "highest_NQR_line_MHz": 0.085}, "Mg2": {"Vzz_1e21_V_per_m2": -0.062, "asymmetry": 0.0, "Vzz_axis": "along c (towards a neighbouring Si)", "isotope": "25Mg", "quadrupole_coupling_size_MHz": 0.298, "highest_NQR_line_MHz": 0.089}, "Ge": {"Vzz_1e21_V_per_m2": 0.32, "asymmetry": 0.0, "isotope": "73Ge", "quadrupole_coupling_size_MHz": 1.52, "highest_NQR_line_MHz": 0.253}, "Si": {"Vzz_1e21_V_per_m2": -0.13, "asymmetry": 0.0}}}, "structure": {"cell": {"a": 4.492, "c": 21.999}, "sites": [["Mg", "6c", 0, 0, 0.1253], ["Mg", "6c", 0, 0, 0.3752], ["Ge", "3a", 0, 0, 0], ["Si", "3b", 0, 0, 0.5]], "relaxed_in": "r²SCAN", "starting_structure": "a calculated one from the Materials Project"}, "ground_state": {"method": "r²SCAN", "program": "dft", "energy_above_hull_meV_per_atom": 0, "magnetic_order": "none"}, "notes_on_the_results": {"notes": ["The remaining notes are on the crystal's structure and ground state.", "In r²SCAN, a gap as narrow as this crystal's is often half the real one, or less."]}, "run_times": {"this_property": ["r²SCAN single point with electric field gradients (6 atoms, 338 k-points): 5 s on 4 vCPUs (AMD EPYC)."]}}